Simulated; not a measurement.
{"formula": "Y3Ga5", "space_group": "Pnma", "property": "orbital make-up of the electronic states", "method": {"name": "r²SCAN, with Löwdin's projections of the states", "program": "our DFT code", "known_error": "In our tests on 61 crystals, our DFT code and VASP agreed within 0.05 eV on a centre and 1 point on a share nine times in ten, but another choice of orbitals often changes a share by 10 to 60% of itself, and typically moves a centre by 0.1 eV, or by 0.3 for an early metal's d and 0.7 for a metal's p."}, "notes": ["Our DFT code projects the states on free atoms' orbitals, made orthogonal by Löwdin's method, and our own script averages over energy, so counts and shares are approximate.", "A shell's centre is the mean energy of the middle 80% of its filled states, over all its element's atoms, and its marks are the means around their 10% and 90% points. Its count includes its share of the bonds, so a formally empty shell has one too.", "Energies are from the Fermi level, and states are counted down to −17 eV. A shell may have gaps between its marks, so its centre is a mean and needn't be a level. Weight in a distant band can pull a mark far out, and the centre too.", "Densities of states are of both spins, and are converged to about 5%, except beside narrow peaks and in dips. Those at the Fermi level are averaged over about 0.1 eV, so beside a steep edge they take in its tail.", "The rest of the states lies in shells that aren't named, such as most elements' outer s, or in no orbital, as between the atoms. Most metals' empty p shells aren't projected on, so their neighbours' counts and shares take in part of that weight.", "The d shell of Y is wide enough to take in part of the neighbours' states, so its weight in the filled states and at the Fermi level can be too high."], "caution": "The crystal's structure or ground state is in some doubt; see the notes after the results.", "structure": {"cell": {"a": 11.437, "b": 9.62, "c": 6.13}, "sites": [["Y", "4c", 0.0785, 0.25, 0.149], ["Y", "8d", 0.1489, 0.5115, 0.6118], ["Ga", "4c", 0.0043, 0.25, 0.6286], ["Ga", "4c", 0.2539, 0.25, 0.819], ["Ga", "4c", 0.3031, 0.25, 0.4058], ["Ga", "8d", 0.0892, 0.5553, 0.1284]], "relaxed_in": "r²SCAN", "starting_structure": "a calculated one from the Materials Cloud three-dimensional crystals database, as copied in the data set Massive Atomic Diversity"}, "values": {"filled_shells": {"Y 4d": {"electrons_per_atom": 2.1, "centre_eV": -1.94, "lower_mark_eV": -6.0, "upper_mark_eV": -0.3}, "Ga 4s": {"electrons_per_atom": 1.1, "centre_eV": -6.18, "lower_mark_eV": -9.4, "upper_mark_eV": -2.7}, "Ga 4p": {"electrons_per_atom": 2.2, "centre_eV": -2.6, "lower_mark_eV": -7.2, "upper_mark_eV": -0.6}}, "states_at_the_fermi_level_per_eV_per_atom": 0.46, "mean_states_per_eV_per_atom_in_ranges_from_the_fermi_level": {"−1.5 to 0 eV": 0.62, "−0.3 to 0 eV": 0.53, "0 to 0.3 eV": 0.38, "0 to 1.5 eV": 0.36}, "shares_at_the_fermi_level_percent": {"Y 4d": 53, "Ga 4p": 41, "Ga 4s": 3, "the rest": 3}, "states_at_the_fermi_level_per_eV_per_atom_of_its_element": {"Y 4d": 0.64, "Ga 4s": 0.023, "Ga 4p": 0.3}}, "ground_state": {"method": "r²SCAN", "program": "our DFT code", "energy_above_hull_meV_per_atom": 30, "magnetic_order": "none"}, "notes_on_the_results": {"notes": ["Within 1.5 eV of the Fermi level the density of states, per eV and atom and averaged over about 0.1 eV, is highest (0.91) at −1.00 eV. It stays above half of that from −2.18 to +0.03 eV, which reaches beyond those 1.5 eV. Within 1.5 eV of the Fermi level it is lowest (0.28) at +1.35 eV.", "The remaining notes are on the crystal's structure and ground state.", "Learned potentials relaxed some other structures of this formula and put them higher, and DFT didn't calculate them, so one may still be lower."]}, "run_times": {"this_property": ["Our DFT code, r²SCAN single point with density of states (32 atoms, 72 k-points, 462-point k-mesh for the density of states): 2.8 min on 16 vCPUs (AMD EPYC)."]}}